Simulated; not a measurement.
{"series": "The residual resistivity of Ni2Si (δ phase) with defects, about 6 for each 100 of all the crystal's sites", "what_changes": "the defect", "about": "These values are gathered from the members' own records, and the series may have further members that aren't given here. A pair of members is compared in the methods that have both. The methods disagree on it if two put it in opposite orders, each by more than any stated margin, and it's otherwise too close to tell if one is within that margin. Signs are counted likewise. A percentage is null where the mean size is within the margin. Agreement between methods doesn't show that they're right.", "quantities": [{"quantity": "the residual resistivity, in µΩ·cm", "methods_and_checks": [{"for": ["C between the sites", "O between the sites"], "about": "The Kubo–Greenwood formula on plane-wave DFT in VASP, with our own extrapolation from an added scattering rate η to none, in three random supercells of about 200 sites, with their atoms at rest after relaxations by a learned potential and then PBEsol. That potential alone chose the place between the sites. The cells' scatter leaves a value unsure by several per cent or more, in all the methods alike, so close members' order is unsure. We didn't calculate whether a crystal would hold so much disorder. We compared about 680 of our results with about 3 defects for each 100 sites, in PBEsol, with the dilute limit by another method and program, which they needn't match exactly. In hosts with ample carriers, about 530 defects with no spin gave a median of 0.99 times that limit, with four fifths between 0.78 and 1.22 times, and all between 0.3 and 2.5. Another 70 weak scatterers, whose limit is under 5 µΩ·cm, gave 0.8 to 2.3 times, and 34 that were run with spin 0.2 to 1.9. In semimetals and other hosts with few carriers, 46 gave 0.1 to 3.3 times. That leaves out the cases that we call unresolved and ten whose guests lay in another place, and no larger amount was compared. The functionals share these errors, so their spread is no bound on them. This method narrowly passed its lab check on crystals. r²SCAN (or PBEsol, for three with moments) was off by a factor of 1.32 on average, where our limit for passing is 1.35, against the measured residual resistivities of 21 crystals with 2 to 26% of vacancies or solutes. It gave 0.6 to 1.3 times the measured value, but 3.5 times for one nitride whose perfect crystal is unstable. It put in the right order all ten pairs that differ only in amount, and whose measured values differ by over 20%. None had interstitials or exchanged atoms, and none was of NiAl, TiN, Ru, Mo, Rh or Ir."}, {"for": ["Cl on sites of Si", "F on sites of Ni", "Ni on sites of Si", "Si on sites of Ni", "vacancies on sites of Ni", "vacancies on sites of Si"], "about": "The Kubo–Greenwood formula on plane-wave DFT in VASP, with our own extrapolation from an added scattering rate η to none, in three random supercells of about 200 sites, with their atoms at rest after relaxations by a learned potential and then PBEsol. The cells' scatter leaves a value unsure by several per cent or more, in all the methods alike, so close members' order is unsure. We didn't calculate whether a crystal would hold so much disorder. We compared about 680 of our results with about 3 defects for each 100 sites, in PBEsol, with the dilute limit by another method and program, which they needn't match exactly. In hosts with ample carriers, about 530 defects with no spin gave a median of 0.99 times that limit, with four fifths between 0.78 and 1.22 times, and all between 0.3 and 2.5. Another 70 weak scatterers, whose limit is under 5 µΩ·cm, gave 0.8 to 2.3 times, and 34 that were run with spin 0.2 to 1.9. In semimetals and other hosts with few carriers, 46 gave 0.1 to 3.3 times. That leaves out the cases that we call unresolved and ten whose guests lay in another place, and no larger amount was compared. The functionals share these errors, so their spread is no bound on them. This method narrowly passed its lab check on crystals. r²SCAN (or PBEsol, for three with moments) was off by a factor of 1.32 on average, where our limit for passing is 1.35, against the measured residual resistivities of 21 crystals with 2 to 26% of vacancies or solutes. It gave 0.6 to 1.3 times the measured value, but 3.5 times for one nitride whose perfect crystal is unstable. It put in the right order all ten pairs that differ only in amount, and whose measured values differ by over 20%. None had interstitials or exchanged atoms, and none was of NiAl, TiN, Ru, Mo, Rh or Ir."}], "members": [{"member": "C between the sites", "r²SCAN": 72.0, "PBEsol": 73.1, "LDA": 72.7}, {"member": "Cl on sites of Si", "note": "In the relaxation up to 11 of a cell's atoms on sites moved by over 0.6 Å, so many of its defects may have changed their form, and the name says only how they began.", "r²SCAN": 134.0, "PBEsol": 132.0, "LDA": 130.0}, {"member": "F on sites of Ni", "note": "In the relaxation up to 15 of a cell's atoms on sites moved by over 0.6 Å, so many of its defects may have changed their form, and the name says only how they began.", "r²SCAN": 121.0, "PBEsol": 117.0, "LDA": 115.0}, {"member": "Ni on sites of Si", "note": "Its moments began parallel, and its electrons' spins never flip. Unaligned moments or spin–orbit coupling could raise the value. r²SCAN tends to overestimate metals' moments.", "PBEsol": 79.5, "r²SCAN": 81.9, "LDA": 77.9}, {"member": "O between the sites", "r²SCAN": 128.0, "PBEsol": 127.0, "LDA": 126.0}, {"member": "Si on sites of Ni", "r²SCAN": 72.6, "PBEsol": 72.4, "LDA": 71.2}, {"member": "vacancies on sites of Ni", "r²SCAN": 58.5, "PBEsol": 57.0, "LDA": 55.7}, {"member": "vacancies on sites of Si", "r²SCAN": 101.0, "PBEsol": 98.5, "LDA": 96.3}], "agreement": {"margin": 2.0, "all methods": {"on_each_member's_sign": {"agree": 8, "disagree": 0}, "on_each_pair's_order": {"agree": 27, "disagree": 0, "too_close_to_tell": 1}}, "PBEsol against r²SCAN": {"on_each_member's_sign": {"agree": 8, "disagree": 0}, "on_each_pair's_order": {"agree": 27, "disagree": 0, "too_close_to_tell": 1}, "mean_difference": -1.56, "mean_absolute_difference_as_percent_of_the_mean_size": 1.9, "mean_absolute_difference_in_changes_between_members_as_percent_of_their_mean_size": 5.3}, "LDA against r²SCAN": {"on_each_member's_sign": {"agree": 8, "disagree": 0}, "on_each_pair's_order": {"agree": 27, "disagree": 0, "too_close_to_tell": 1}, "mean_difference": -3.02, "mean_absolute_difference_as_percent_of_the_mean_size": 3.3, "mean_absolute_difference_in_changes_between_members_as_percent_of_their_mean_size": 7.3}}}]}